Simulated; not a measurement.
{"formula": "CrTa3S6", "space_group": "P6_322", "property": "magnetic moments under pressure", "method": {"name": "r²SCAN, from cells of slightly less and more volume with the shape and atoms relaxed, at 0 K", "program": "dft", "known_error": "In our tests of r²SCAN on three strongly magnetic metals, the net moment's fall with pressure was within 12% of the measured one in two of them, but three times too small in YFe₂, and in 29 crystals whose d ln m/d ln V was 1 or more, another meta-GGA found no magnetic order in half, and typically differed by a factor of two in the rest."}, "notes": ["The values leave out spin–orbit coupling.", "The remaining notes are on the crystal's structure and ground state.", "Without a U, r²SCAN can turn an insulating sulfide or selenide with moments into a metal, as r²SCAN did GaV₄S₈ in our tests, though most such metals had no gap in HSE06 either.", "r²SCAN can give a metal moments that are too large, or that the real one lacks, and can choose the wrong order."], "structure": {"cell": {"a": 5.752, "c": 12.262}, "sites": [["Cr", "2c", "1/3", "2/3", 0.25], ["Ta", "2a", 0, 0, 0], ["Ta", "4f", "1/3", "2/3", 0.5032], ["S", "12i", 0.0017, 0.3334, 0.1282]], "relaxed_in": "r²SCAN", "starting_structure": "a calculated one from the Materials Project"}, "values": {"log_moment_slope_with_log_volume": 1.2, "hydrostatic_bulk_modulus_GPa": 87.7}, "ground_state": {"method": "r²SCAN", "program": "dft", "energy_above_hull_meV_per_atom": 0, "magnetic_order": "ferromagnetic"}, "notes_on_the_results": {"notes": ["With 2% less and more volume (steps of 0.02 in ln V), and the shape and atoms relaxed, in the same magnetic order, the pressure changes by +1.86 and −1.64 GPa, which is a bulk modulus of 87.7 GPa. Each 1% of volume changes a by 0.24% and c by 0.52%.", "The integral of the spin density's size, which is 0.39 μB per atom, changes by −2.23% when squeezed and by +2.57% when stretched, so d ln m/d ln V is 1.20. The net moment changes by −0.013 and +0.018 μB per formula unit."]}, "run_times": {"this_property": ["r²SCAN relaxation in a fixed cell, 5 runs (20 atoms, 324 k-points, spin-polarised): from 38 s (3 steps) to 56 s (1 step) on 16 vCPUs, summing to 3.8 min."]}}